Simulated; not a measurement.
{"formula": "Na2SnTeO6", "space_group": "P-31c", "property": "band gap", "method": {"name": "HSE06, without phonons or spin–orbit coupling, but for the values that name the coupling", "program": "dft", "known_error": "In our tests on crystals other than halides to which it gave 4 to 6 eV, HSE06 missed 14 measured band gaps by 0.4 eV on average, nearly always too narrow, and 28 edges of absorption by as much, either way."}, "notes": ["HSE06's band edges were sought on its k-mesh, at points where the ground state's bands lie at or near their edges, and where its own levels pointed to a narrower gap. So a place that symmetry doesn't fix is usually taken from those bands, and is only rough.", "The change that spin–orbit coupling makes to the gap is from HSE06 made self-consistent with it.", "Coordinates of k are in the reciprocal axes of the conventional cell."], "values": {"band_gap_eV": 4.28, "gap_type": "indirect", "valence_top_at": "near k = (0.33, 0.29, 0.5)", "conduction_bottom_at": "Γ", "least_direct_gap_eV": 4.36, "least_direct_gap_at": "Γ", "band_gap_with_spin_orbit_eV": 4.28, "least_direct_gap_with_spin_orbit_eV": 4.36}, "structure": {"cell": {"a": 5.331, "c": 10.733}, "sites": [["Na", "4f", "1/3", "2/3", 0.5468], ["Sn", "2c", "1/3", "2/3", 0.25], ["Te", "2a", 0, 0, 0.25], ["O", "12i", 0.0396, 0.3171, 0.1459]], "relaxed_in": "r²SCAN", "starting_structure": "a calculated one from the Materials Cloud three-dimensional crystals database, as copied in the data set Massive Atomic Diversity"}, "ground_state": {"method": "r²SCAN", "program": "dft", "energy_above_hull_meV_per_atom": 33, "band_gap_eV": 3.21, "band_gap_with_spin_orbit_eV": 3.21, "magnetic_order": "none"}, "notes_on_the_results": {"notes": ["The remaining notes are on the crystal's structure and ground state.", "The crystal lies 33 meV per atom above another structure of this formula, one from our own calculations in space group R3."]}, "run_times": {"this_property": ["HSE06 single point with band energies (20 atoms, 32 k-points, bands at 1 k-point): 12 s on 16 vCPUs (AMD EPYC).", "HSE06+SOC single point with band energies (20 atoms, 32 k-points, bands at 1 k-point): 86 s on 32 vCPUs (AMD EPYC).", "Together these used 49 vCPU-minutes."]}}